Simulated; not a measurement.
{"formula": "Y6CoTe2", "space_group": "Amm2", "property": "magnetic moments under pressure", "method": {"name": "r²SCAN+rVV10, from cells of slightly less and more volume with the shape and atoms relaxed, at 0 K", "program": "dft", "known_error": "In our tests of r²SCAN on three strongly magnetic metals, the net moment's fall with pressure was within 12% of the measured one in two of them, but three times too small in YFe₂, and in 29 crystals whose d ln m/d ln V was 1 or more, another meta-GGA found no magnetic order in half, and typically differed by a factor of two in the rest."}, "notes": ["The values leave out spin–orbit coupling.", "The remaining notes are on the crystal's structure and ground state.", "r²SCAN+rVV10 can give a metal moments that are too large, or that the real one lacks, and can choose the wrong order."], "caution": "The crystal's structure or ground state is in some doubt; see the notes after the results.", "structure": {"cell": {"a": 3.968, "b": 14.583, "c": 8.259}, "sites": [["Y", "2a", 0, 0, 0], ["Y", "2b", 0.5, 0, 0.3674], ["Y", "4d", 0, 0.2019, 0.4005], ["Y", "4e", 0.5, 0.1196, 0.7175], ["Co", "2a", 0, 0, 0.6199], ["Te", "4e", 0.5, 0.1663, 0.1014]], "relaxed_in": "r²SCAN+rVV10", "starting_structure": "a calculated one from the Alexandria database"}, "values": {"log_moment_slope_with_log_volume": 1.53, "hydrostatic_bulk_modulus_GPa": 59.5}, "ground_state": {"method": "r²SCAN+rVV10", "program": "dft", "energy_above_hull_meV_per_atom": 22, "magnetic_order": "antiferromagnetic"}, "notes_on_the_results": {"notes": ["With 2% less and more volume (steps of 0.02 in ln V), and the shape and atoms relaxed, in the same magnetic order, the pressure changes by +1.24 and −1.15 GPa, which is a bulk modulus of 59.5 GPa. Each 1% of volume changes a by 0.36%, b by 0.31% and c by 0.32%.", "The integral of the spin density's size, which is 0.36 μB per atom, changes by −3.43% when squeezed and by +2.71% when stretched, so d ln m/d ln V is 1.53.", "The remaining notes are on the crystal's structure and ground state.", "The crystal's relaxation began in space group P-62m with 9 atoms in the primitive cell, and didn't keep that symmetry.", "Against the structure on which the magnetic orders were first compared, the lowest one's relaxation strains the crystal by up to 1.3% and shifts atoms by up to 0.14 Å."]}, "run_times": {"this_property": ["r²SCAN+rVV10 relaxation in a fixed cell, 8 runs (18 atoms, 198 k-points, spin-polarised): from 1.7 min (2 steps) to 3.5 min (4 steps) on 16 vCPUs (AMD EPYC), summing to 21 min."]}}